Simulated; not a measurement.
{"formula": "Cu2O(SeO4)", "space_group": "C2/m", "property": "altermagnetism and spin splitting", "method": {"name": "r²SCAN+U (U = 3 eV on Cu)", "program": "dft", "known_error": "Its classing of a given order agreed with a second analysis for all 137 antiferromagnets in our tests, so it is as sure as the calculated order and structure."}, "notes": ["These values belong to the calculated collinear order, which may well not be the real one, and another order would have others.", "The remaining notes are on the crystal's structure and ground state.", "In our tests on ten oxides and oxychlorides of divalent Cu, the gap in r²SCAN with a U missed measured ones by 0.4 eV on average, and was from 1.0 too narrow to 0.4 too wide.", "r²SCAN+U can choose the wrong magnetic order, or give one to a crystal that really has none."], "caution": "The crystal's structure or ground state is in some doubt; see the notes after the results.", "values": {"is_altermagnet": false, "largest_spin_moment_within_a_sphere_μB": 0.7, "best_other_order_less_best_altermagnet_meV_per_magnetic_atom": -3.8}, "structure": {"cell": {"a": 9.475, "b": 6.396, "c": 7.856, "beta": 121.6}, "sites": [["Cu", "4e", 0.25, 0.25, 0], ["Cu", "4i", 0.0637, 0, 0.2088], ["Se", "4i", 0.3998, 0, 0.6835], ["O", "4i", 0.1527, 0, 0.0258], ["O", "4i", 0.286, 0, 0.4394], ["O", "4i", 0.2986, 0, 0.7992], ["O", "8j", 0.0213, 0.2895, 0.7471]], "relaxed_in": "r²SCAN+U (U = 3 eV on Cu)", "starting_structure": "a calculated one from the Open Quantum Materials Database"}, "ground_state": {"method": "r²SCAN+U", "program": "dft", "energy_above_hull_meV_per_atom": 11, "magnetic_order": "antiferromagnetic"}, "notes_on_the_results": {"notes": ["In the calculated order, spins are parallel out to 2.84 Å, and opposed in half of the Cu1–Cu2 pairs at 3.00 Å and in all of the Cu1–Cu1 pairs at 3.20 Å. An element's sites are numbered as they come in the structure. The real crystal's pattern can be another.", "It isn't an altermagnet, since a translation takes one spin's atoms to the other's, which makes the two spins' bands the same at every k-point. Of the orders that were searched, the best altermagnet lies 3.8 meV per Cu higher. That compares the best order of each sort on the structure and k-points of the search's rougher runs, and so leaves out what each gains by relaxing.", "The remaining notes are on the crystal's structure and ground state.", "In rougher runs, whose k-points may differ, another magnetic order has nearly the lowest one's energy, and a gap in r²SCAN+U that is about 0.4 eV narrower.", "In its magnetic order, a distortion shifts atoms by up to 0.01 Å, which is averaged out in the structure that is given."]}}